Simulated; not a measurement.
{"series": "The ions of Hf(vinyl)₄₋ₙ(NMe2)ₙ, in the gas", "what_changes": "the number of vinyl ligands that NMe2 replaces, n", "about": "These values are gathered from the members' own records, and the series may have further members that aren't given here. A pair of members is compared in the methods that have both. The methods disagree on it if two put it in opposite orders, each by more than any stated margin, and it's otherwise too close to tell if one is within that margin. Signs are counted likewise. A percentage is null where the mean size is within the margin. Agreement between methods doesn't show that they're right.", "quantities": [{"quantity": "the vertical ionisation energy, in eV", "methods_and_checks": ["Single points in PySCF, in a triple-zeta basis with diffuse functions (quadruple zeta for CCSD(T)), on ωB97X-D3(BJ) structures, with a shared spin–orbit shift and, unless the value is vertical, zero-point energy. A member may never have been made. The check that follows covers only the members that are marked as within it. On 24 measured vertical ionisation energies of transition metals' compounds (d⁰ and d¹⁰ halides and oxides, metallocenes and two carbonyls), ωB97M-V is off by a mean of 0.22 eV (2.3%), which passes the limit of 5% that was set beforehand, as do its trends."], "members": [{"member": "Hf(vinyl)4", "ωB97M-V": 9.41, "PBE0-D3(BJ)": 8.93, "r²SCAN-D4": 8.65, "B2GP-PLYP-D3(BJ)": 9.26, "CCSD(T)": 9.32}, {"member": "Hf(vinyl)(NMe2)3", "ωB97M-V": 7.92, "PBE0-D3(BJ)": 7.46, "r²SCAN-D4": 7.1, "B2GP-PLYP-D3(BJ)": 7.89}, {"member": "Hf(NMe2)4", "ωB97M-V": 7.58, "PBE0-D3(BJ)": 7.06, "r²SCAN-D4": 6.7, "B2GP-PLYP-D3(BJ)": 7.54}], "agreement": {"margin": 0.05, "all methods": {"on_each_member's_sign": {"agree": 3, "disagree": 0}, "on_each_pair's_order": {"agree": 3, "disagree": 0}}, "PBE0-D3(BJ) against ωB97M-V": {"on_each_member's_sign": {"agree": 3, "disagree": 0}, "on_each_pair's_order": {"agree": 3, "disagree": 0}, "mean_difference": -0.487, "mean_absolute_difference_as_percent_of_the_mean_size": 5.9, "mean_absolute_difference_in_changes_between_members_as_percent_of_their_mean_size": 3.3}, "r²SCAN-D4 against ωB97M-V": {"on_each_member's_sign": {"agree": 3, "disagree": 0}, "on_each_pair's_order": {"agree": 3, "disagree": 0}, "mean_difference": -0.82, "mean_absolute_difference_as_percent_of_the_mean_size": 9.9, "mean_absolute_difference_in_changes_between_members_as_percent_of_their_mean_size": 6.6}, "B2GP-PLYP-D3(BJ) against ωB97M-V": {"on_each_member's_sign": {"agree": 3, "disagree": 0}, "on_each_pair's_order": {"agree": 3, "disagree": 0}, "mean_difference": -0.0733, "mean_absolute_difference_as_percent_of_the_mean_size": 0.9, "mean_absolute_difference_in_changes_between_members_as_percent_of_their_mean_size": 6.6}}}, {"quantity": "the adiabatic ionisation energy, in eV", "methods_and_checks": ["Single points in PySCF, in a triple-zeta basis with diffuse functions (quadruple zeta for CCSD(T)), on ωB97X-D3(BJ) structures, with a shared spin–orbit shift and, unless the value is vertical, zero-point energy. A member may never have been made. Each ion has the lowest form that any start reached. Other isomers weren't searched for, and may lie lower. The check that follows covers only the members that are marked as within it. On 23 measured adiabatic ionisation energies of transition metals' compounds (small oxides, carbonyls, Cp compounds and three monofluorides), ωB97M-V is off by a mean of 0.22 eV (2.9%), which passes the limit of 5% that was set beforehand, as do its trends."], "members": [{"member": "Hf(vinyl)4", "note": "Hf(vinyl)4⁺ has 1 new Hf–C contact at a bonding distance (2.36 Å), 2 new Hf–H contacts at a bonding distance (2.18, 2.19 Å) and 1 new C–C contact at a bonding distance (1.43 Å). So this value isn't comparable with an intact ion's.", "ωB97M-V": 5.6, "PBE0-D3(BJ)": 5.32, "r²SCAN-D4": 5.37, "B2GP-PLYP-D3(BJ)": 5.62, "CCSD(T)": 5.73}, {"member": "Hf(vinyl)(NMe2)3", "ωB97M-V": 7.15, "PBE0-D3(BJ)": 6.94, "r²SCAN-D4": 6.78, "B2GP-PLYP-D3(BJ)": 7.12}, {"member": "Hf(NMe2)4", "ωB97M-V": 6.95, "PBE0-D3(BJ)": 6.75, "r²SCAN-D4": 6.57, "B2GP-PLYP-D3(BJ)": 6.89}], "agreement": {"margin": 0.05, "all methods": {"on_each_member's_sign": {"agree": 3, "disagree": 0}, "on_each_pair's_order": {"agree": 3, "disagree": 0}}, "PBE0-D3(BJ) against ωB97M-V": {"on_each_member's_sign": {"agree": 3, "disagree": 0}, "on_each_pair's_order": {"agree": 3, "disagree": 0}, "mean_difference": -0.23, "mean_absolute_difference_as_percent_of_the_mean_size": 3.5, "mean_absolute_difference_in_changes_between_members_as_percent_of_their_mean_size": 5.2}, "r²SCAN-D4 against ωB97M-V": {"on_each_member's_sign": {"agree": 3, "disagree": 0}, "on_each_pair's_order": {"agree": 3, "disagree": 0}, "mean_difference": -0.327, "mean_absolute_difference_as_percent_of_the_mean_size": 5.0, "mean_absolute_difference_in_changes_between_members_as_percent_of_their_mean_size": 9.7}, "B2GP-PLYP-D3(BJ) against ωB97M-V": {"on_each_member's_sign": {"agree": 3, "disagree": 0}, "on_each_pair's_order": {"agree": 3, "disagree": 0}, "mean_difference": -0.0233, "mean_absolute_difference_as_percent_of_the_mean_size": 0.6, "mean_absolute_difference_in_changes_between_members_as_percent_of_their_mean_size": 5.2}}}, {"quantity": "the adiabatic electron affinity, in eV", "methods_and_checks": ["Single points in PySCF, in a triple-zeta basis with diffuse functions (quadruple zeta for CCSD(T)), on ωB97X-D3(BJ) structures, with a shared spin–orbit shift and, unless the value is vertical, zero-point energy. A member may never have been made. Each ion has the lowest form that any start reached. Other isomers weren't searched for, and may lie lower. The check that follows covers only the members that are marked as within it. On 36 measured adiabatic electron affinities of transition metals' compounds (mostly oxides and carbonyls, with only two halides), ωB97M-V is off by a mean of 0.20 eV (9.8%), which passes the limit of 12% that was set beforehand, as do its trends."], "members": [{"member": "Hf(vinyl)4", "ωB97M-V": 0.27, "PBE0-D3(BJ)": 0.55, "r²SCAN-D4": 0.59, "B2GP-PLYP-D3(BJ)": 0.32, "CCSD(T)": 0.36}, {"member": "Hf(vinyl)(NMe2)3", "note": "In ωB97M-V the anion lies above the neutral and a free electron, so it's at best metastable.", "ωB97M-V": -0.39, "PBE0-D3(BJ)": -0.25, "r²SCAN-D4": -0.15, "B2GP-PLYP-D3(BJ)": -0.44}, {"member": "Hf(NMe2)4", "note": "In ωB97M-V the anion lies above the neutral and a free electron, so it's at best metastable.", "ωB97M-V": -0.72, "PBE0-D3(BJ)": -0.66, "r²SCAN-D4": -0.55, "B2GP-PLYP-D3(BJ)": -0.73}], "agreement": {"margin": 0.05, "all methods": {"on_each_member's_sign": {"agree": 3, "disagree": 0}, "on_each_pair's_order": {"agree": 3, "disagree": 0}}, "PBE0-D3(BJ) against ωB97M-V": {"on_each_member's_sign": {"agree": 3, "disagree": 0}, "on_each_pair's_order": {"agree": 3, "disagree": 0}, "mean_difference": 0.16, "mean_absolute_difference_as_percent_of_the_mean_size": 34.8, "mean_absolute_difference_in_changes_between_members_as_percent_of_their_mean_size": 22.2}, "r²SCAN-D4 against ωB97M-V": {"on_each_member's_sign": {"agree": 3, "disagree": 0}, "on_each_pair's_order": {"agree": 3, "disagree": 0}, "mean_difference": 0.243, "mean_absolute_difference_as_percent_of_the_mean_size": 52.9, "mean_absolute_difference_in_changes_between_members_as_percent_of_their_mean_size": 15.2}, "B2GP-PLYP-D3(BJ) against ωB97M-V": {"on_each_member's_sign": {"agree": 3, "disagree": 0}, "on_each_pair's_order": {"agree": 3, "disagree": 0}, "mean_difference": -0.00333, "mean_absolute_difference_as_percent_of_the_mean_size": 8.0, "mean_absolute_difference_in_changes_between_members_as_percent_of_their_mean_size": 10.1}}}, {"quantity": "the peak of the total cross section for ionisation by electrons, in Å²", "methods_and_checks": ["The binary-encounter-Bethe (BEB) model, on PySCF's Hartree–Fock orbitals with its threshold moved to DFT's ionisation energy, or on G₀W₀'s levels from ωB97X-D3(BJ). Both have core potentials beyond Ne. On 1 measured peak cross section of a transition metal's compound, BEB on Hartree–Fock's levels is off by 0.30 Å² (2.0%), but that is too few to judge."], "members": [{"member": "Hf(vinyl)4", "BEB on Hartree–Fock's levels": 24.5, "BEB on G₀W₀'s levels": 26.9}, {"member": "Hf(vinyl)(NMe2)3", "BEB on Hartree–Fock's levels": 32.8, "BEB on G₀W₀'s levels": 37.2}, {"member": "Hf(NMe2)4", "BEB on Hartree–Fock's levels": 35.7, "BEB on G₀W₀'s levels": 40.8}], "agreement": {"BEB on G₀W₀'s levels against BEB on Hartree–Fock's levels": {"on_each_member's_sign": {"agree": 3, "disagree": 0}, "on_each_pair's_order": {"agree": 3, "disagree": 0}, "mean_difference": 3.97, "mean_absolute_difference_as_percent_of_the_mean_size": 12.8, "mean_absolute_difference_in_changes_between_members_as_percent_of_their_mean_size": 24.1}}}, {"quantity": "the mean static electronic polarisability, in Å³", "methods_and_checks": ["ωB97M-V without its VV10 term, in PySCF, with all electrons in x2c-TZVPPall and diffuse functions. The polarisability is the electronic part alone, from the dipole in small static fields. The check that follows covers only the members that are marked as within it. On 16 measured polarisabilities (of hydrides, halides, three metallocenes and OsO4), ωB97M-V is off by a mean of 0.31 Å³ (3.6%), which passes the limit of 6% that was set beforehand, as do its trends."], "members": [{"member": "Hf(vinyl)4", "ωB97M-V": 20.7}, {"member": "Hf(vinyl)(NMe2)3", "ωB97M-V": 25.8}, {"member": "Hf(NMe2)4", "ωB97M-V": 27.3}]}]}